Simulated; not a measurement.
{"formula": "TiV2AuN", "space_group": "P4/mmm", "property": "plasma frequency and Fermi velocity", "method": {"name": "r²SCAN", "program": "The DFT code and BoltzTraP2 26.3.1", "known_error": "In our tests on 28 metals, its plasma frequencies missed the measured ones by 13% in the median and were mostly too high, most of all in the magnets Fe and FeSn, at 1.7 and 2.6 times the measured."}, "notes": ["BoltzTraP2 interpolated the bands from 270 irreducible k-points. The sums over the Fermi surface are at 300 K, without spin–orbit coupling, averaged over magnetic domains. The plasma frequency is Drude's, unscreened. All electrons are taken to have one mean free path λ, which isn't calculated. Correlations that make electrons heavier are left out.", "These are the figures of the magnetic order that is given, and can change much with that order.", "The remaining notes are on the crystal's structure and ground state.", "r²SCAN can give a metal moments that are too large, or that the real one lacks, and can choose the wrong order."], "caution": "The crystal's structure or ground state is in some doubt; see the notes after the results.", "values": {"plasma_frequency_eV": 3.02, "rms_fermi_velocity_1e5_m_per_s": 3.56, "resistivity_times_mean_free_path_1e-16_ohm_m2": 19.9, "lowest_plasma_frequency_eV": 2.7, "highest_plasma_frequency_eV": 3.17, "resistivity_times_mean_free_path_along_best_axis_1e-16_ohm_m2": 18.6, "resistivity_times_mean_free_path_along_worst_axis_1e-16_ohm_m2": 23.0}, "structure": {"cell": {"a": 3.996, "c": 4.12}, "sites": [["Ti", "1a", 0, 0, 0], ["V", "2e", 0, 0.5, 0.5], ["Au", "1c", 0.5, 0.5, 0], ["N", "1b", 0, 0, 0.5]], "relaxed_in": "r²SCAN", "starting_structure": "a calculated one from the Alexandria database"}, "ground_state": {"method": "r²SCAN", "program": "dft", "energy_above_hull_meV_per_atom": 0, "magnetic_order": "antiferromagnetic"}, "notes_on_the_results": {"notes": ["The plasma frequency is 3.17 eV in the ab plane and 2.70 along c, with a root mean square of 3.02. On their own k-mesh, these sums have 0.36 states per eV and atom at the Fermi level.", "The resistivity times λ is 18.6 × 10⁻¹⁶ Ω m² in the ab plane and 23.0 along c, with a harmonic mean of 19.9.", "The remaining notes are on the crystal's structure and ground state.", "In its magnetic order, a distortion strains the crystal by up to 0.8%, which is averaged out in the structure that is given."]}, "run_times": {"this_property": ["r²SCAN single point with band energies, 3 runs (10 atoms, 686 k-points, spin-polarised): from 25 s (bands at 112 k-points) to 37 s (bands at 320 k-points) on 16 vCPUs (AMD EPYC), summing to 90 s.", "BoltzTraP2, band interpolation and Boltzmann transport, 2 runs (10 atoms, 8 bands): 4 s (112 irreducible k-points) and 5 s (270 irreducible k-points) on 4 vCPUs (AMD EPYC).", "Together these used 25 vCPU-minutes."]}}